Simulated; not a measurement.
{"series": "N on Si in SiGe", "what_changes": "the dopant's concentration, and with it the shape of its ordered array", "about": "These values are gathered from the members' own records, and the series may have further members that aren't given here. A pair of members is compared in the methods that have both. The methods disagree on it if two put it in opposite orders, each by more than any stated margin, and it's otherwise too close to tell if one is within that margin. Signs are counted likewise. A percentage is null where the mean size is within the margin. Agreement between methods doesn't show that they're right.", "quantities": [{"quantity": "free electrons for each dopant, with holes negative", "methods_and_checks": ["Plane-wave PAW calculations in VASP 6.6.1 (our patched build) of ordered supercells with the undoped lattice, on r²SCAN's structures (with rVV10 in a layered host), with no spin–orbit coupling. Our own script unfolds their bands onto the host's."], "members": [{"member": "0.926% of the Si sites (2.2×10²⁰ cm⁻³)", "note": "In TASK and LAK it has a moment. In TASK and LAK other states lie between the host's edges, so the cell's own gap is narrower.", "r²SCAN": 0.0, "TASK": 0.0, "LAK": 0.0}, {"member": "1.56% of the Si sites (3.7×10²⁰ cm⁻³)", "r²SCAN": 0.0, "TASK": 0.0, "LAK": 0.0}, {"member": "3.12% of the Si sites (7.3×10²⁰ cm⁻³)", "HSE06": 0.0, "r²SCAN": 0.0, "TASK": 0.0, "LAK": 0.0}, {"member": "3.7% of the Si sites (8.7×10²⁰ cm⁻³)", "HSE06": 0.0, "r²SCAN": 0.0, "TASK": 0.0, "LAK": 0.0}, {"member": "6.25% of the Si sites (1.5×10²¹ cm⁻³)", "note": "In HSE06 its carriers are neither clearly free nor clearly bound. In HSE06, r²SCAN, TASK and LAK a band edge isn't well defined.", "r²SCAN": 0.0, "TASK": 0.0, "LAK": 0.0}], "agreement": {"margin": 0.15, "all methods": {"on_each_member's_sign": {"agree": 0, "disagree": 0, "too_close_to_tell": 5}, "on_each_pair's_order": {"agree": 0, "disagree": 0, "too_close_to_tell": 10}}, "TASK against r²SCAN": {"on_each_member's_sign": {"agree": 0, "disagree": 0, "too_close_to_tell": 5}, "on_each_pair's_order": {"agree": 0, "disagree": 0, "too_close_to_tell": 10}, "mean_difference": 0.0, "mean_absolute_difference_as_percent_of_the_mean_size": null, "mean_absolute_difference_in_changes_between_members_as_percent_of_their_mean_size": null}, "LAK against r²SCAN": {"on_each_member's_sign": {"agree": 0, "disagree": 0, "too_close_to_tell": 5}, "on_each_pair's_order": {"agree": 0, "disagree": 0, "too_close_to_tell": 10}, "mean_difference": 0.0, "mean_absolute_difference_as_percent_of_the_mean_size": null, "mean_absolute_difference_in_changes_between_members_as_percent_of_their_mean_size": null}, "HSE06 against r²SCAN": {"on_each_member's_sign": {"agree": 0, "disagree": 0, "too_close_to_tell": 2}, "on_each_pair's_order": {"agree": 0, "disagree": 0, "too_close_to_tell": 1}, "mean_difference": 0.0, "mean_absolute_difference_as_percent_of_the_mean_size": null, "mean_absolute_difference_in_changes_between_members_as_percent_of_their_mean_size": null}}}, {"quantity": "the change in the gap between the host's band edges, at the undoped lattice, in eV", "methods_and_checks": ["Plane-wave PAW calculations in VASP 6.6.1 (our patched build) of ordered supercells with the undoped lattice, on r²SCAN's structures (with rVV10 in a layered host), with no spin–orbit coupling. Our own script unfolds their bands onto the host's. None of these functionals has the carriers' dynamical screening, which narrows a real doped crystal's gap, and only the hybrid has part of their exchange. The gap's narrowing by carriers missed our check: for Si in β-Ga₂O₃ and Zn in GaAs, HSE06 gave only about 12% of that inferred from measurements, and the meta-GGAs about 5%. For 11 isovalent dopants in tetrahedral hosts and In₂O₃, HSE06's change of gap, with the lattice free, always had the measured sign, and a median error of 0.02 eV, or 18% (15 to 34% in the meta-GGAs). It missed our check on the differences between one host's dopants. The array's shape matters. For 147 dopants in two shapes of cell, scaled to one concentration, r²SCAN's change of gap differed by a median of 0.012 eV (28% of it), and for one in ten by over 0.04 eV, or more than its own size. The edges are the host's own, at Γ and at 0.83 of the way from Γ to X, and each is the mean of any states that the dopant splits, at one k-point of the cell. Its own states, a split-off one or another valley may lie further into the gap."], "members": [{"member": "0.926% of the Si sites (2.2×10²⁰ cm⁻³)", "note": "In TASK and LAK it has a moment. In TASK and LAK other states lie between the host's edges, so the cell's own gap is narrower.", "r²SCAN": 0.034, "TASK": 0.03, "LAK": 0.03}, {"member": "1.56% of the Si sites (3.7×10²⁰ cm⁻³)", "r²SCAN": 0.052, "TASK": 0.041, "LAK": 0.044}, {"member": "3.12% of the Si sites (7.3×10²⁰ cm⁻³)", "HSE06": 0.095, "r²SCAN": 0.09, "TASK": 0.067, "LAK": 0.074}, {"member": "3.7% of the Si sites (8.7×10²⁰ cm⁻³)", "HSE06": 0.034, "r²SCAN": 0.034, "TASK": 0.023, "LAK": 0.028}, {"member": "6.25% of the Si sites (1.5×10²¹ cm⁻³)", "note": "In HSE06 its carriers are neither clearly free nor clearly bound. In HSE06, r²SCAN, TASK and LAK a band edge isn't well defined."}], "agreement": {"margin": 0.01, "all methods": {"on_each_member's_sign": {"agree": 4, "disagree": 0}, "on_each_pair's_order": {"agree": 5, "disagree": 0, "too_close_to_tell": 1}}, "TASK against r²SCAN": {"on_each_member's_sign": {"agree": 4, "disagree": 0}, "on_each_pair's_order": {"agree": 5, "disagree": 0, "too_close_to_tell": 1}, "mean_difference": -0.0122, "mean_absolute_difference_as_percent_of_the_mean_size": 23.3, "mean_absolute_difference_in_changes_between_members_as_percent_of_their_mean_size": 30.6}, "LAK against r²SCAN": {"on_each_member's_sign": {"agree": 4, "disagree": 0}, "on_each_pair's_order": {"agree": 5, "disagree": 0, "too_close_to_tell": 1}, "mean_difference": -0.0085, "mean_absolute_difference_as_percent_of_the_mean_size": 16.2, "mean_absolute_difference_in_changes_between_members_as_percent_of_their_mean_size": 20.4}, "HSE06 against r²SCAN": {"on_each_member's_sign": {"agree": 2, "disagree": 0}, "on_each_pair's_order": {"agree": 1, "disagree": 0}, "mean_difference": 0.0025, "mean_absolute_difference_as_percent_of_the_mean_size": 4.0, "mean_absolute_difference_in_changes_between_members_as_percent_of_their_mean_size": 8.9}}}, {"quantity": "the change in the gap once the lattice is free, in eV", "methods_and_checks": ["Plane-wave PAW calculations in VASP 6.6.1 (our patched build) of ordered supercells with the undoped lattice, on r²SCAN's structures (with rVV10 in a layered host), with no spin–orbit coupling. Our own script unfolds their bands onto the host's. None of these functionals has the carriers' dynamical screening, which narrows a real doped crystal's gap, and only the hybrid has part of their exchange. The gap's narrowing by carriers missed our check: for Si in β-Ga₂O₃ and Zn in GaAs, HSE06 gave only about 12% of that inferred from measurements, and the meta-GGAs about 5%. For 11 isovalent dopants in tetrahedral hosts and In₂O₃, HSE06's change of gap, with the lattice free, always had the measured sign, and a median error of 0.02 eV, or 18% (15 to 34% in the meta-GGAs). It missed our check on the differences between one host's dopants. The array's shape matters. For 147 dopants in two shapes of cell, scaled to one concentration, r²SCAN's change of gap differed by a median of 0.012 eV (28% of it), and for one in ten by over 0.04 eV, or more than its own size. The edges are the host's own, at Γ and at 0.83 of the way from Γ to X, and each is the mean of any states that the dopant splits, at one k-point of the cell. Its own states, a split-off one or another valley may lie further into the gap. To that is added the undoped host's change of gap, in r²SCAN, under the strain that would free the doped cell."], "members": [{"member": "0.926% of the Si sites (2.2×10²⁰ cm⁻³)", "note": "In TASK and LAK it has a moment. In TASK and LAK other states lie between the host's edges, so the cell's own gap is narrower.", "r²SCAN": 0.028, "TASK": 0.024, "LAK": 0.024}, {"member": "1.56% of the Si sites (3.7×10²⁰ cm⁻³)", "r²SCAN": 0.042, "TASK": 0.03, "LAK": 0.033}, {"member": "3.12% of the Si sites (7.3×10²⁰ cm⁻³)", "HSE06": 0.073, "r²SCAN": 0.068, "TASK": 0.046, "LAK": 0.052}, {"member": "3.7% of the Si sites (8.7×10²⁰ cm⁻³)", "HSE06": 0.01, "r²SCAN": 0.01, "TASK": -0.001, "LAK": 0.004}, {"member": "6.25% of the Si sites (1.5×10²¹ cm⁻³)", "note": "In HSE06 its carriers are neither clearly free nor clearly bound. In HSE06, r²SCAN, TASK and LAK a band edge isn't well defined."}], "agreement": {"margin": 0.01, "all methods": {"on_each_member's_sign": {"agree": 3, "disagree": 0, "too_close_to_tell": 1}, "on_each_pair's_order": {"agree": 5, "disagree": 0, "too_close_to_tell": 1}}, "TASK against r²SCAN": {"on_each_member's_sign": {"agree": 3, "disagree": 0, "too_close_to_tell": 1}, "on_each_pair's_order": {"agree": 5, "disagree": 0, "too_close_to_tell": 1}, "mean_difference": -0.0123, "mean_absolute_difference_as_percent_of_the_mean_size": 33.1, "mean_absolute_difference_in_changes_between_members_as_percent_of_their_mean_size": 29.3}, "LAK against r²SCAN": {"on_each_member's_sign": {"agree": 3, "disagree": 0, "too_close_to_tell": 1}, "on_each_pair's_order": {"agree": 5, "disagree": 0, "too_close_to_tell": 1}, "mean_difference": -0.00875, "mean_absolute_difference_as_percent_of_the_mean_size": 23.6, "mean_absolute_difference_in_changes_between_members_as_percent_of_their_mean_size": 20.7}, "HSE06 against r²SCAN": {"on_each_member's_sign": {"agree": 1, "disagree": 0, "too_close_to_tell": 1}, "on_each_pair's_order": {"agree": 1, "disagree": 0}, "mean_difference": 0.0025, "mean_absolute_difference_as_percent_of_the_mean_size": 6.4, "mean_absolute_difference_in_changes_between_members_as_percent_of_their_mean_size": 8.6}}}, {"quantity": "the lattice's mean linear strain over the dopants' density, in Å³", "methods_and_checks": ["r²SCAN in VASP 6.6.1 (our patched build): the stress of an ordered supercell, relaxed at the undoped lattice, over the host's stiffness. Against measured lattices, for 17 dopants in Si, Ge, diamond, GaAs, GaSb and two oxides, the median error in the strain over the dopants' density was 0.25 Å³, or 9%, with every sign right, which passed our check. In those oxides, Nb's in SrTiO₃ was 1% too large, and Sn's in In₂O₃ 37% too small. It has no layered host."], "members": [{"member": "0.926% of the Si sites (2.2×10²⁰ cm⁻³)", "note": "In TASK and LAK it has a moment. In TASK and LAK other states lie between the host's edges, so the cell's own gap is narrower.", "r²SCAN": -6.6}, {"member": "1.56% of the Si sites (3.7×10²⁰ cm⁻³)", "r²SCAN": -6.35}, {"member": "3.12% of the Si sites (7.3×10²⁰ cm⁻³)", "r²SCAN": -6.33}, {"member": "3.7% of the Si sites (8.7×10²⁰ cm⁻³)", "r²SCAN": -6.04}, {"member": "6.25% of the Si sites (1.5×10²¹ cm⁻³)", "note": "In HSE06 its carriers are neither clearly free nor clearly bound. In HSE06, r²SCAN, TASK and LAK a band edge isn't well defined.", "r²SCAN": -6.39}]}]}